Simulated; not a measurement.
{"material": "amorphous SiO₂/largely crystalline HfO₂ with an oxide layer of 50% Ta and 50% W, at 3.6×10¹⁴ cations/cm²", "family": "thinner and thicker dipole layers between amorphous silica and largely crystalline hafnia", "design": {"dopant": "W", "codopant": "Ta", "share": 50, "cations": 4}, "added_cations_1e14_per_cm2": {"Ta": 1.81, "W": 1.81}, "method": "Learned potentials made this structure. NEP89 quenched the two films, and PET-MAD relaxed them, and then, with every mass set to 25 u, melted the middle of the stack at 5000 K, held it at 3200 K for 4.5 ps, cooled it to 1400 K in 9 ps and then to 100 K, and relaxed it. r²SCAN at 500 eV (PAW, Γ point, dipole correction) then relaxed it for up to 12 steps, towards 0.12 eV/Å. Atoms tagged 0 stayed where the potentials put them, and those tagged 2 moved as one body. The undoped stacks' and crystalline oxides' values were calculated beforehand in the DFT code, with the same PAW files. A threshold shift is the vacuum step of a blank, which is the same stack with a layer of HfO₂, less this stack's. The blank's layer has as many cations as this one. What HSE06 adds to the blank is taken from a blank with eight. No cell was tested for whether bonds still join the silica to the hafnia.", "check_against_measurements": "At this dose the method failed its check. With La, Al and Y, mean shifts from the blank were 0.165 V off, where predicting no shift gives 0.166, though the three came out in the measured order. From the stack with no layer, which wasn't the check's zero, they were 0.05 V off. The measured values were interpolated or scaled from other doses, and the other elements and quantities are unchecked at this one. Measured with Ta alone, in other stacks: about +0.1 V from a cap of unknown dose (Sato et al., VLSI Symposium 2008). No measured shift was compared for W.", "limits": "There is no silicon channel, gate metal or fixed charge, and the layer was put at the interface by hand. The potentials have no explicit long-range electrostatics. PET-MAD's energies favour large dipoles more than r²SCAN's do, so it probably exaggerates differences between layers. The slab's free faces can set its gap. The melt's height is fixed by an assumed volume for each oxide, which the added thickness mostly repeats.", "note": "This is one small glass. Its step scatters from glass to glass by 0.6 to 1.2 V, depending on the layer, so only the mean of many is a prediction. A state's shares are as the DFT code divides it among the atoms, and another division would give other shares.", "zero_of_the_shifts": "The blank only adds HfO₂ to HfO₂, which should shift nothing, yet its vacuum step lies 0.21 ± 0.05 V from that of the stack with no layer, for an unknown cause. So the zero of these shifts is unsure by about that much, and those from the blank were mostly more negative than the measured ones. This layer's mean shift is negative from the blank and positive from the stack with no layer, so the calculation doesn't show which way it moves a threshold.", "threshold_shift_of_all_cells_V": {"mean": -0.165, "standard_error": 0.078, "cells": 126, "mean_from_the_stack_with_no_layer": 0.047}, "r2SCAN": {"vacuum_step_hafnia_less_silica_eV": -2.034, "slab_gap_eV": 3.627, "highest_filled_state_shares": {"O": 0.95, "Si": 0.0, "Hf": 0.05, "W": 0.0, "Ta": 0.0}, "lowest_empty_state_shares": {"O": 0.39, "Si": 0.01, "Hf": 0.11, "W": 0.37, "Ta": 0.13}, "threshold_shift_V": 0.643, "largest_force_left_eV_per_angstrom": 0.105, "dopants": {"Ta": {"effective_coordination_number": 4.99, "oxygen_bond_angstrom": 1.937, "share_of_its_oxygens_on_Si": 0.36, "share_of_its_oxygens_on_Hf": 0.55}, "W": {"effective_coordination_number": 4.12, "oxygen_bond_angstrom": 1.81, "share_of_its_oxygens_on_Si": 0.22, "share_of_its_oxygens_on_Hf": 0.33}}, "Si_O_Si_bridges": 43, "oxygens_on_one_Si": 10, "O_O_bonds": 0}, "structure_from_the_learned_potentials": {"cell_angstrom": [10.5, 10.5, 29.0], "elements": "O O O O O O O O O O Si O O Si O Si O Si Si Si O O Si O Si Si O O O O O O O O O Si Si Si Si O O O O Si Si Si Si O O O O O O Si O Si Si Si O Si Si O O O Si O O O O O O O O O Hf O O Hf O O O O Hf Hf O Hf Hf O O O O O O O Hf Hf Hf O O O Hf O O O O Hf O O O O O Hf Hf O O O O Hf O O O Hf Hf O O Hf Hf O O O Hf O Hf O O Hf Hf O Hf O Hf O O O O O O W O O O O Ta O O W O O Ta", "tags": "111111010110011001101100110001111110100000001100101011010100010101000000212212122222111121121111122112211112221212222211212122112222211111212211111111111111111", "positions_angstrom": [[1.905, 5.423, 12.099], [4.935, 9.26, 12.882], [9.226, 10.072, 11.141], [0.874, 0.751, 10.522], [9.874, 3.309, 10.374], [3.858, 3.606, 11.936], [4.453, 9.65, 7.036], [9.696, 9.307, 13.684], [8.537, 1.467, 6.588], [9.854, 5.66, 11.449], [3.511, 5.206, 11.968], [7.376, 3.233, 5.275], [0.946, 4.693, 7.277], [3.984, 2.039, 15.124], [5.874, 10.449, 10.788], [6.876, 3.673, 9.198], [5.668, 2.308, 6.8], [6.946, 1.522, 14.414], [0.746, 2.396, 10.495], [7.638, 4.477, 6.316], [7.644, 4.628, 10.256], [6.948, 2.117, 9.704], [7.037, 1.801, 6.06], [3.736, 7.984, 9.096], [2.882, 2.494, 12.623], [10.231, 10.273, 9.88], [4.227, 7.091, 6.689], [0.634, 2.072, 6.868], [2.06, 8.692, 7.17], [7.432, 8.768, 12.296], [2.924, 2.891, 14.225], [3.967, 5.788, 10.533], [7.661, 0.531, 13.334], [1.464, 2.751, 11.895], [0.356, 6.944, 13.53], [10.15, 5.696, 7.3], [0.533, 8.45, 14.048], [1.544, 3.213, 7.606], [5.978, 0.838, 9.447], [6.539, 0.26, 5.683], [0.088, 8.867, 9.002], [5.784, 6.479, 8.665], [7.687, 3.846, 7.814], [4.573, 2.698, 7.926], [5.994, 9.094, 11.67], [4.765, 6.967, 9.813], [0.469, 8.68, 7.42], [9.09, 5.178, 6.175], [5.622, 7.769, 10.882], [5.279, 3.87, 8.84], [1.219, 7.801, 18.307], [10.352, 9.984, 6.644], [4.242, 5.982, 13.177], [8.581, 9.845, 12.642], [9.738, 0.863, 8.775], [0.414, 5.594, 12.682], [5.798, 6.813, 7.058], [9.274, 4.838, 10.183], [4.536, 1.378, 8.882], [9.944, 0.983, 7.174], [3.575, 8.362, 7.506], [8.164, 6.648, 13.947], [6.461, 5.6, 6.229], [3.275, 0.913, 12.614], [6.073, 9.755, 6.9], [1.427, 2.715, 18.42], [9.519, 5.755, 8.794], [6.605, 8.215, 6.748], [3.15, 3.108, 7.265], [6.627, 10.364, 8.315], [1.504, 2.949, 9.194], [10.481, 7.232, 6.903], [4.603, 1.46, 21.908], [4.616, 0.242, 17.979], [1.101, 8.181, 23.297], [1.098, 9.435, 21.714], [8.403, 0.595, 18.245], [6.35, 5.597, 22.197], [3.119, 6.058, 16.066], [1.103, 6.71, 21.91], [6.349, 4.222, 23.667], [8.097, 9.437, 21.714], [9.85, 5.598, 22.197], [4.602, 2.93, 23.299], [4.029, 2.502, 16.659], [0.997, 4.321, 19.51], [4.615, 4.217, 19.534], [6.286, 5.07, 15.093], [8.1, 6.713, 21.907], [10.026, 2.346, 16.362], [6.667, 2.935, 18.78], [1.104, 4.184, 21.717], [6.653, 9.347, 18.04], [6.354, 0.295, 20.095], [4.737, 6.388, 15.022], [1.0, 9.392, 19.563], [3.002, 1.427, 18.091], [2.852, 1.782, 23.725], [2.85, 4.223, 23.676], [9.553, 8.225, 19.392], [7.984, 4.237, 19.567], [9.846, 1.783, 23.724], [2.852, 7.034, 23.725], [4.952, 5.329, 17.958], [4.155, 7.981, 18.219], [6.048, 6.912, 18.274], [0.577, 5.338, 17.83], [6.35, 9.474, 23.673], [8.101, 1.465, 21.899], [4.601, 6.712, 21.906], [2.864, 10.233, 19.951], [9.848, 0.347, 22.198], [6.489, 1.048, 17.834], [6.349, 7.031, 23.724], [9.85, 7.033, 23.723], [4.606, 9.436, 21.712], [4.598, 4.185, 21.716], [2.85, 0.348, 22.197], [6.367, 8.025, 19.999], [9.847, 5.54, 20.046], [1.1, 1.46, 21.914], [4.846, 9.409, 19.526], [4.602, 8.181, 23.297], [10.002, 0.192, 20.056], [2.851, 9.474, 23.666], [8.1, 2.931, 23.293], [10.168, 1.544, 18.225], [9.642, 3.058, 19.426], [8.1, 4.189, 21.711], [6.355, 1.78, 23.722], [8.1, 8.182, 23.298], [9.849, 4.225, 23.669], [6.353, 0.345, 22.197], [2.818, 5.133, 20.005], [1.206, 0.176, 17.982], [2.591, 7.773, 16.724], [7.963, 9.488, 19.574], [1.085, 8.466, 15.562], [1.1, 2.933, 23.302], [7.987, 5.855, 18.284], [2.851, 5.595, 22.202], [9.845, 9.474, 23.67], [6.294, 5.303, 20.142], [8.913, 4.667, 15.817], [10.276, 1.696, 13.815], [0.033, 4.374, 13.72], [3.84, 8.376, 15.117], [7.822, 6.06, 15.498], [3.833, 2.432, 19.487], [3.352, 0.51, 15.257], [7.899, 2.861, 14.259], [5.373, 1.927, 14.227], [9.859, 6.715, 18.176], [6.348, 7.21, 16.267], [6.994, 1.064, 15.947], [9.677, 3.034, 14.7], [9.126, 7.245, 16.557], [1.784, 9.099, 13.167], [3.395, 9.823, 13.759]]}, "structure_after_r2SCAN": {"cell_angstrom": [10.5, 10.5, 29.0], "elements": "O O O O O O O O O O Si O O Si O Si O Si Si Si O O Si O Si Si O O O O O O O O O Si Si Si Si O O O O Si Si Si Si O O O O O O Si O Si Si Si O Si Si O O O Si O O O O O O O O O Hf O O Hf O O O O Hf Hf O Hf Hf O O O O O O O Hf Hf Hf O O O Hf O O O O Hf O O O O O Hf Hf O O O O Hf O O O Hf Hf O O Hf Hf O O O Hf O Hf O O Hf Hf O Hf O Hf O O O O O O W O O O O Ta O O W O O Ta", "tags": "111111010110011001101100110001111110100000001100101011010100010101000000212212122222111121121111122112211112221212222211212122112222211111212211111111111111111", "positions_angstrom": [[1.948, 5.634, 12.073], [4.761, 9.224, 12.747], [9.142, 10.065, 11.096], [0.81, 0.773, 10.569], [9.83, 3.323, 10.343], [3.828, 3.707, 11.887], [4.453, 9.65, 7.036], [9.612, 9.547, 13.693], [8.537, 1.467, 6.588], [9.882, 5.722, 11.375], [3.542, 5.309, 12.022], [7.376, 3.233, 5.275], [0.946, 4.693, 7.277], [4.055, 2.228, 14.913], [5.876, 10.52, 10.821], [6.876, 3.673, 9.198], [5.668, 2.308, 6.8], [6.922, 1.858, 14.186], [0.699, 2.419, 10.474], [7.638, 4.477, 6.316], [7.628, 4.642, 10.257], [6.956, 2.116, 9.689], [7.037, 1.801, 6.06], [3.736, 7.984, 9.096], [2.846, 2.594, 12.542], [10.207, 10.272, 9.88], [4.227, 7.091, 6.689], [0.634, 2.072, 6.868], [2.06, 8.692, 7.17], [7.335, 8.926, 12.464], [2.855, 3.01, 14.144], [4.076, 5.902, 10.632], [7.648, 0.79, 13.208], [1.43, 2.864, 11.835], [0.265, 7.2, 13.36], [10.15, 5.696, 7.3], [0.434, 8.664, 13.985], [1.544, 3.213, 7.606], [5.978, 0.838, 9.447], [6.539, 0.26, 5.683], [0.088, 8.867, 9.002], [5.784, 6.479, 8.665], [7.687, 3.846, 7.814], [4.573, 2.698, 7.926], [5.965, 9.153, 11.673], [4.824, 7.034, 9.818], [0.469, 8.68, 7.42], [9.09, 5.178, 6.175], [5.785, 7.866, 10.774], [5.279, 3.87, 8.84], [1.135, 8.26, 18.234], [10.352, 9.984, 6.644], [4.246, 5.98, 13.302], [8.508, 10.017, 12.617], [9.738, 0.863, 8.775], [0.443, 5.814, 12.587], [5.798, 6.813, 7.058], [9.253, 4.857, 10.166], [4.536, 1.378, 8.882], [9.944, 0.983, 7.174], [3.575, 8.362, 7.506], [8.048, 6.505, 13.647], [6.461, 5.6, 6.229], [3.255, 1.022, 12.541], [6.073, 9.755, 6.9], [1.317, 3.178, 18.254], [9.519, 5.755, 8.794], [6.605, 8.215, 6.748], [3.15, 3.108, 7.265], [6.627, 10.364, 8.315], [1.504, 2.949, 9.194], [10.481, 7.232, 6.903], [4.446, 2.117, 21.551], [4.504, 0.67, 17.712], [0.944, 8.838, 22.941], [0.941, 10.092, 21.358], [8.11, 1.311, 18.008], [6.193, 6.254, 21.84], [2.828, 6.198, 15.982], [0.946, 7.367, 21.553], [6.192, 4.879, 23.311], [7.94, 10.094, 21.358], [9.694, 6.256, 21.84], [4.446, 3.587, 22.942], [4.262, 2.791, 16.415], [0.872, 4.893, 19.157], [4.509, 4.865, 19.112], [6.233, 5.13, 15.161], [7.943, 7.37, 21.55], [10.042, 2.6, 16.076], [6.468, 3.666, 18.482], [0.947, 4.841, 21.361], [6.594, 9.619, 17.669], [6.155, 0.894, 19.701], [4.638, 6.392, 15.183], [0.826, 9.956, 19.239], [2.871, 1.856, 17.861], [2.696, 2.439, 23.368], [2.693, 4.88, 23.319], [9.392, 8.898, 18.882], [7.864, 4.881, 19.245], [9.689, 2.441, 23.368], [2.696, 7.691, 23.368], [4.887, 5.928, 17.478], [4.036, 8.408, 18.048], [6.036, 7.575, 17.965], [0.513, 5.914, 17.487], [6.193, 10.131, 23.316], [7.944, 2.122, 21.542], [4.444, 7.369, 21.549], [2.707, 10.919, 19.608], [9.691, 1.004, 21.841], [6.176, 1.835, 17.574], [6.192, 7.688, 23.367], [9.694, 7.69, 23.366], [4.45, 10.094, 21.356], [4.441, 4.842, 21.36], [2.693, 1.005, 21.84], [6.241, 8.648, 19.79], [9.723, 6.179, 19.688], [0.943, 2.117, 21.558], [4.684, 9.907, 19.253], [4.445, 8.838, 22.94], [9.825, 0.786, 19.731], [2.694, 10.132, 23.309], [7.944, 3.588, 22.937], [9.984, 2.072, 17.991], [9.488, 3.695, 19.071], [7.944, 4.846, 21.355], [6.198, 2.438, 23.365], [7.943, 8.839, 22.942], [9.692, 4.882, 23.312], [6.196, 1.002, 21.84], [2.688, 5.718, 19.618], [1.025, 0.679, 17.675], [2.45, 7.937, 16.624], [7.782, 10.111, 19.196], [0.932, 8.652, 15.517], [0.944, 3.59, 22.945], [7.889, 6.443, 17.965], [2.695, 6.252, 21.845], [9.689, 10.132, 23.313], [6.133, 5.997, 19.76], [8.848, 4.859, 15.744], [10.159, 1.962, 13.541], [0.109, 4.642, 13.686], [3.709, 8.501, 15.091], [7.739, 6.206, 15.284], [3.85, 3.024, 19.036], [3.471, 0.704, 15.164], [7.853, 3.201, 13.953], [5.35, 2.176, 13.905], [9.762, 7.286, 17.811], [6.306, 7.511, 15.886], [6.896, 1.566, 15.762], [9.624, 3.301, 14.455], [9.038, 7.558, 16.137], [1.69, 9.34, 13.162], [3.359, 9.938, 13.714]]}, "run_times": ["melt and quench of 2 cells with the learned potential PET-MAD, 64 runs (159 atoms): 2,509 to 5,052 s each on 4 vCPUs (AMD EPYC, Intel Xeon).", "r²SCAN relaxation, 128 runs (159 atoms): 104 to 680 s each on 16 vCPUs (AMD EPYC, Intel Xeon).", "HSE06 single point, 4 runs (159 atoms): 399 to 726 s each on 16 vCPUs (AMD EPYC)."]}